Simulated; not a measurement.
{"step": "Ni(CH2CHCH2)(Cp)* → Ni(CH2CHCH)(Cp)* + H*", "covered_by": "Cl*, 4 in the cell, or 3.8 a nm²", "abbreviations": {"Cp": "cyclopentadienyl, C5H5"}, "face": "δ-Ni₂Si(100)", "about": "Part of a network of reactions for the thermal atomic layer deposition of Ni2Si on itself. The slab was cut from the crystal at rev-vdW-DF2's lattice (a = 5.016, b = 3.715, c = 7.040 Å), and is 6.9 Å thick, with its lowest 44% of atoms held and Ni outermost. In rev-vdW-DF2 it had the lowest surface energy, by only 1 to 3%, of 57 endings of 9 low-index faces that aren't polar, each in its smallest cell, at chemical potentials midway between those of the film's equilibria with its two neighbouring solids. In rev-vdW-DF2's tests of this slab with Cl, CO and an adatom, a finer k-mesh than the energies' moved an energy of adsorption by up to 0.007 eV (0.5%), a wider cell (where the site was the same) by 0.009 eV (0.7%), and more held layers by 0.07 eV (5.0%), where the percentages are of those energies' mean size. The film is taken to be this form of the crystal, though it may grow in another, or be amorphous.", "method": "Plane-wave PAW DFT in our DFT code. rev-vdW-DF2 made the structures and vibrations, from starts that learned potentials proposed, and r²SCAN+rVV10, optB88-vdW and RPBE are single points on those structures. optB88-vdW is close kin to rev-vdW-DF2, so their agreement shows little. RPBE has no dispersion, so it binds large fragments too weakly, to the slab and to each other. A star marks what is adsorbed. Energies are electronic, with no zero-point energy unless they say so. PET-MAD ran with D3 dispersion. The slab is Ni48Si24, with its lowest 32 atoms held, in a cell of 1.05 nm² by 25 Å, with a dipole correction. Its k-mesh is 2×2 shifted for structures and 3×3 for energies, which are extrapolated from a Gaussian smearing of 0.2 eV. Each energy had a search for lower electronic states. rev-vdW-DF2's also tested for a magnet, and the other methods have spin only where it found one. In a bond or a structure the slab's atoms are marked (s) and the layer's (l), and z is from the slab's highest atom under the layer alone. Atoms count as bonded within 1.22 times the sum of their covalent radii plus 0.1 Å, and hollows of different stacking aren't told apart. Wavenumbers are with the slab held still, so by the reduced mass the stretch of a bond to one of its atoms is too low, by up to about half where that atom is much the lighter. The layer is held still too, so the stretch of a heavy atom's bond to one of its light atoms can be several times too low. The layer's copies are spectators, and whatever the equation names is added to them. Every structure has that same count, which stay whole on the slab but are arranged anew, and its energy is taken against the layer alone, as its own search arranged it, which needn't be the lowest way. What is added can squeeze the spectators into the rest of a small cell, which can cost more than on a wide face at this coverage. Only a metal atom that is added, bare or in a complex, may bond to spectators, and not if one of its ligands is their like. Any other bond to one counts as another species, and so as another step. Whether such a layer would form, or last at a process's temperature, isn't tested here. Each reactant and product is at its lowest found, in a cell of its own with the whole layer. But Ni(CH2CHCH2)(Cp)* was sought by landing the free molecule, so a lower form may lie behind a barrier. A path may pass through such a form, and the values still count from the given one.", "the_layer_alone_in_rev-vdW-DF2": {"copies_by_their_bonds": {"Cl to 2 Ni": 4}}, "search": "The learned potential PET-MAD began 18 scans and 40 guesses with the bonds half made, tried tops in 64 further arrangements of the spectators, and refined the lowest. DFT tried 3 of its lowest paths, and a lower one may exist. Moves between sites, of the spectators too, are taken to be faster than the step.", "known_errors": ["Against 15 barriers of small molecules on Ru, Rh, Ir and NiAl, derived from measurements (three are those of functionals that match molecular beams, one of them RPBE), the mean absolute error was 0.41 eV (46% of the mean size) in rev-vdW-DF2, 0.50 (55%) in r²SCAN+rVV10, 0.35 (39%) in optB88-vdW and 0.16 (18%) in RPBE. On average rev-vdW-DF2 put the 7 from the gas 0.56 eV (77%) too low, the 5 splittings on the surface 0.29 eV (31%) too low and the 3 recombinations 0.28 eV (22%) too high. In rev-vdW-DF2, 29 differences between them of over 0.2 eV (0.87 on average) were 58% off, and 86% had the right sign. So rev-vdW-DF2 missed our pass mark (0.2 eV and 25%, with differences under 50% off and 85% right in sign). RPBE met it. Trends between faces are barely tested. No measured case had a halogen, a precursor or a large ligand, or was on Mo or a silicide.", "In all 26 whole reactions that were checked against tabulated enthalpies (of metal halides, carbonyls and RuO₄), all four methods put the way from the gaseous precursor to the film too far uphill, by a mean 1.6 to 1.9 eV a molecule (47% to 57% of the mean size). Their spread doesn't show this error, and how it's shared among the steps is unknown.", "That check is of clean faces. Among spectators only two values were checked, water's binding among O on Ru and CO's barrier to burning among O on Rh (with 0.44 of a layer, against the measured 0.5), and the mean absolute error was 0.18 eV (20% of the mean size) in rev-vdW-DF2, 0.33 (37%) in r²SCAN+rVV10, 0.18 (21%) in optB88-vdW and 0.27 (30%) in RPBE. These are too few for a pass.", "A lower arrangement may exist. A fragment that is no step's reactant has seldom had such a start.", "Of 161 random states and tops on covered faces, a search twice as long from another seed found one lower by over 0.1 eV for 29 (18%), by 1.12 eV at most, and only a higher one for 25. It found one for 1 of the 2 that had none.", "In 14 random cases with no spin in the narrower cells, VASP's r²SCAN+rVV10 gave the saddles' heights over their two ends within 0.008 eV of this program's on average (1.0% of their mean size), and 0.04 eV at worst."], "outcome": "The top is a saddle that was converged on DFT's forces, with a negative curvature along its mode. DFT relaxations from its two sides gave the structures before and after it. Those could stop at 0.05 eV/Å, so either may be a shelf and no true minimum.", "top_above_the_reactants_eV": {"covered": {"rev-vdW-DF2": 0.52, "r²SCAN+rVV10": 0.62, "optB88-vdW": 0.49, "RPBE": 0.23, "range": "0.39 eV, 84% of their mean size (0.13 eV without RPBE)"}, "clean": {"rev-vdW-DF2": 0.45, "r²SCAN+rVV10": 0.44, "optB88-vdW": 0.53, "RPBE": 0.53}}, "top_above_the_free_molecule_eV": {"covered": {"rev-vdW-DF2": -1.81, "r²SCAN+rVV10": -2.11, "optB88-vdW": -1.8, "RPBE": 0.5, "range": "2.61 eV, 168% of their mean size (0.31 eV without RPBE)", "signs": "differ, but only by RPBE's"}, "clean": {"rev-vdW-DF2": -2.8, "r²SCAN+rVV10": -3.12, "optB88-vdW": -2.57, "RPBE": -0.76}}, "rise_of_the_top_from_the_clean_face_eV": {"rev-vdW-DF2": 0.99, "r²SCAN+rVV10": 1.02, "optB88-vdW": 0.77, "RPBE": 1.26, "range": "0.49 eV, 49% of their mean size (0.25 eV without RPBE)", "signs": "agree"}, "entrance": "PET-MAD pressed the molecule through the layer onto the slab and lifted it off in several ways, and DFT relaxed only the highest point of the lowest one or two, with the height of its centre held and springs that keep its bonds from stretching far, which can raise it. A point whose layer then moved by over 0.8 Å is passed over, so the easiest way in may be lower. It lay 3.0 Å from the slab, and at -0.37 eV against the free molecule in rev-vdW-DF2. So no clear barrier over the gas was seen, but the potential may hide one further in.", "rates": {"about": "By transition-state theory, at kT/h over the highest in free energy of the top and the two sides, with no tunnelling, diffusion or count of equivalent paths. Where two fragments meet, a constant is per site, and is to be multiplied by both coverages. The adsorbate's atoms vibrate harmonically on a rigid slab, with imaginary modes and those under 50 cm⁻¹ raised to that, which understates the entropy of what is loosely bound. They leave out the layer's own vibrations and the entropy of its arrangements. The products apart have no energy here, so no rise to them is counted.", "°C": [200, 300, 400], "forward": {"rev-vdW-DF2_zero_point_change_to_the_top_eV": -0.16, "rev-vdW-DF2_prefactor_over_the_top_at_300_°C_per_s": "4.2e+13", "log10_rate_constant_per_s": {"rev-vdW-DF2": [9.7, 10.5, 11.0], "r²SCAN+rVV10": [8.7, 9.6, 10.3], "optB88-vdW": [10.1, 10.8, 11.3], "RPBE": [12.8, 13.0, 13.1], "range": [4.1, 3.4, 2.8], "range_without_RPBE": [1.4, 1.2, 1.0]}}, "from_the_gas": {"about": "Of an ideal gas that is trapped at every collision, and then either leaves or takes this step, on 15 sites a nm². It assumes a free way to where the path begins, which may be a ready hole in the layer, so the real chance may be orders of magnitude lower.", "collisions_per_site_and_s_at_10_Pa": [6300.0, 5700.0, 5300.0], "log10_chance_per_collision_if_the_way_in_is_free": {"rev-vdW-DF2": [0.0, 0.0, 0.0], "r²SCAN+rVV10": [0.0, 0.0, 0.0], "optB88-vdW": [0.0, 0.0, 0.0], "RPBE": [-9.9, -9.0, -8.4], "range": [9.9, 9.0, 8.4], "range_without_RPBE": [0.0, 0.0, 0.0]}}}, "in_rev-vdW-DF2": {"apart": {"Ni(CH2CHCH2)(Cp)*": "Ni to 3 Ni and 2 Si; C to 1 Ni (×5)"}, "along_the_path": {"before": {"eV_against_the_top_on_the_structures_mesh": -0.17, "parting_C2–H4_Å": 1.18, "bonded": "Ni to 3 Ni and 2 Si; C to 1 Ni (×5); H to 1 Ni"}, "top": {"eV_against_the_top_on_the_structures_mesh": 0.0, "parting_C2–H4_Å": 1.65, "bonded": "Ni to 3 Ni and 2 Si; C to 1 Ni (×5); H to 2 Ni"}, "after": {"eV_against_the_top_on_the_structures_mesh": -0.06, "parting_C2–H4_Å": 2.23, "bonded": "Ni to 3 Ni and 2 Si; C to 1 Ni (×5); H to 2 Ni"}}, "at_the_top": {"bonds_to_the_slab_Å": {"Ni1–Si(s)": [2.24, 2.43], "Ni1–Ni(s)": [2.52, 2.53, 2.62], "C2–Ni(s)": [2.02], "H4–Ni(s)": [1.58, 1.71], "C10–Ni(s)": [2.11], "C12–Ni(s)": [2.17], "C16–Ni(s)": [2.2], "C18–Ni(s)": [2.18]}, "own_bonds_Å": {"Ni1–C2": 1.95, "C2–C5": 1.46, "C5–C7": 1.35, "C10–C12": 1.41, "Ni1–C14": 2.01, "C12–C14": 1.47, "C14–C16": 1.48, "C10–C18": 1.48, "C16–C18": 1.41}, "bader_charge_e": -0.35, "bader_charges_e": {"Ni1": 0.16, "C2": -0.28, "C5": -0.01, "C7": -0.06, "C10": -0.12, "C12": -0.12, "C14": -0.12, "C16": -0.12, "C18": -0.12}, "work_function_eV": {"the_layer_alone": 5.83, "with_it": 4.7}, "wavenumbers_cm-1": "361i 58 87 112 121 132 152 179 197 242 246 260 302 311 347 374 572 605 624 626 731 737 770 771 786 793 861 870 906 922 943 968 970 989 1019 1040 1055 1118 1199 1221 1256 1286 1306 1353 1396 1399 1500 1580 2958 3037 3037 3040 3089 3102 3109 3120 3129", "to_the_nearest_spectators_Å": ["H11–Cl(l) 2.56", "H19–Cl(l) 2.57", "H4–Cl(l) 2.68"], "structure_Å": "Ni1 0.00 0.00 0.47; C2 -0.26 -1.64 1.50; H3 -1.27 -1.57 1.91; H4 -0.72 -3.09 0.86; C5 0.72 -2.11 2.48; H6 1.74 -2.29 2.13; C7 0.42 -2.31 3.77; H8 1.17 -2.64 4.49; H9 -0.60 -2.16 4.15; C10 1.51 3.09 1.90; H11 1.67 4.14 2.15; C12 0.28 2.40 2.04; H13 -0.66 2.85 2.37; C14 0.55 0.96 2.14; H15 0.02 0.42 2.93; C16 2.02 0.82 2.08; H17 2.55 -0.06 2.44; C18 2.60 2.09 1.91; H19 3.63 2.35 2.15; Ni(s) -0.64 -0.43 -1.94; Ni(s) 1.04 1.39 -1.49; Si(s) -1.12 1.80 -0.72; Si(s) 1.69 -0.79 -0.78; Ni(s) -0.02 -2.39 -0.36; Ni(s) -1.82 -4.13 0.06; Ni(s) 0.46 3.32 0.08; Ni(s) 2.98 0.93 0.10; Cl(l) 3.07 6.11 1.31; Cl(l) 5.77 3.49 1.29; Cl(l) -3.24 -3.43 1.70"}}, "notes": ["The two faces' tops are bound in unlike ways, so their difference includes a change of path.", "In RPBE the reactant lies above the free molecule at this structure, so barriers and rates from that state mean little there."], "doubts": ["Some of these results are doubtful; see the notes after them."], "notes_on_the_results": {"doubts": ["Ni(CH2CHCH2)(Cp)* on the clean face has a ring that lies on the slab, and holds its Ni by only one carbon, so it's well on the way to splitting."]}, "run_times": ["a search for a fragment's layers with the learned potential PET-MAD (86 atoms): 2,637 s on 16 vCPUs (AMD EPYC).", "anneals by molecular dynamics, and relaxations with a learned potential, and not DFT (76 atoms): 94 s on one shared H100.", "relaxations with a learned potential, and not DFT (76 atoms): 1 s on one shared H100.", "rev-vdW-DF2 relaxation of a slab in our DFT code, 5 runs (76 atoms): 39 to 86 s each on 16 vCPUs (AMD EPYC).", "rev-vdW-DF2 single point on a slab in our DFT code, with a search for lower electronic states, 4 runs (76 to 95 atoms): 23 to 442 s each on 16 vCPUs (AMD EPYC, Intel Xeon).", "a search for a fragment's poses with the learned potential PET-MAD (91 atoms): 1,487 s on 16 vCPUs (AMD EPYC).", "a search for a step's saddles with the learned potential PET-MAD, 2 runs (91 to 95 atoms): 1,036 to 1,307 s each on 16 vCPUs (AMD EPYC).", "a search for a fragment's poses among spectators with the learned potential PET-MAD (95 atoms): 1,187 s on 16 vCPUs (AMD EPYC).", "rev-vdW-DF2 search for a saddle and its ends in our DFT code, with the learned potential PET-MAD choosing the steps (95 atoms): 1,504 s on 16 vCPUs (Intel Xeon).", "r²SCAN+rVV10 single point on a slab in our DFT code, with a search for lower electronic states, 2 runs (76 to 95 atoms): 302 to 345 s each on 16 vCPUs (Intel Xeon).", "optB88-vdW single point on a slab in our DFT code, with a search for lower electronic states, 2 runs (76 to 95 atoms): 61 to 136 s each on 16 vCPUs (AMD EPYC, Intel Xeon).", "RPBE single point on a slab in our DFT code, with a search for lower electronic states, 2 runs (76 to 95 atoms): 53 to 60 s each on 16 vCPUs (AMD EPYC, Intel Xeon).", "rev-vdW-DF2 force constants of an adsorbate by finite differences in our DFT code, 4 runs (95 atoms): 365 to 1,537 s each on 16 vCPUs (AMD EPYC, Intel Xeon)."]}